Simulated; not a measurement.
{"material": "amorphous SiO₂/largely crystalline HfO₂ with an oxide layer of 50% Ca and 50% Sm", "family": "dipole layers between amorphous silica and largely crystalline hafnia", "design": {"dopant": "Sm", "codopant": "Ca", "share": 50}, "added_cations_1e14_per_cm2": {"Ca": 3.63, "Sm": 3.63}, "method": "Learned potentials made this structure. NEP89 quenched the two films, and PET-MAD relaxed them, and then, with every mass set to 25 u, melted the middle of the stack at 5000 K, held it at 3200 K for 4.5 ps, cooled it to 1400 K in 9 ps and then to 100 K, and relaxed it. r²SCAN in our DFT code at 500 eV (PAW, Γ point, dipole correction) then relaxed it for up to 12 steps, towards 0.12 eV/Å. Atoms tagged 0 stayed where the potentials put them, and those tagged 2 moved as one body. The undoped stacks' and crystalline oxides' values were calculated beforehand in our DFT code, with the same PAW files. A threshold shift is the vacuum step of a blank, which is the same stack with a layer of HfO₂, less this stack's. The learned potential is poor for open 4f shells, so it melted Y in place of Sm, and only the DFT relaxation tells the two apart. There Sm is trivalent, with its 4f electrons held in the core, so their levels are left out of the gap.", "check_against_measurements": "This method missed its check: for six elements, differences between mean shifts were 0.32 V off, where 0.25 was allowed and predicting no change gives 0.44. That supports a large change's direction, and not its size. The other quantities are unchecked. No measured shift was compared for Ca. No measured shift was compared for Sm.", "limits": "There is no silicon channel, gate metal or fixed charge, and the layer was put at the interface by hand. The potentials have no explicit long-range electrostatics. PET-MAD's energies favour large dipoles more than r²SCAN's do, so it probably exaggerates differences between layers. The slab's free faces can set its gap. The melt's height is fixed by an assumed volume for each oxide, which the added thickness mostly repeats.", "note": "This is one small glass. Its step scatters from glass to glass by 0.6 to 1.2 V, depending on the layer, so only the mean of many is a prediction. A state's shares are as our DFT code divides it among the atoms, and another division would give other shares.", "caution": "Some of these results are doubtful; see the notes after them.", "zero_of_the_shifts": "The blank only adds HfO₂ to HfO₂, which should shift nothing, yet its vacuum step lies 0.26 ± 0.05 V from that of the stack with no layer, for an unknown cause. So the zero of these shifts is unsure by about that much, and those from the blank were mostly more negative than the measured ones.", "threshold_shift_of_all_cells_V": {"mean": -0.645, "standard_error": 0.078, "cells": 128, "mean_from_the_stack_with_no_layer": -0.38}, "r2SCAN": {"vacuum_step_hafnia_less_silica_eV": -0.84, "slab_gap_eV": 4.312, "highest_filled_state_shares": {"Si": 0.01, "O": 0.94, "Hf": 0.04, "Ca": 0.01, "Sm": 0.01}, "lowest_empty_state_shares": {"Si": 0.0, "O": 0.41, "Hf": 0.58, "Ca": 0.0, "Sm": 0.0}, "threshold_shift_V": -1.181, "largest_force_left_eV_per_angstrom": 0.897, "dopants": {"Ca": {"effective_coordination_number": 4.23, "oxygen_bond_angstrom": 2.291, "share_of_its_oxygens_on_Si": 0.59, "share_of_its_oxygens_on_Hf": 0.41}, "Sm": {"effective_coordination_number": 5.07, "oxygen_bond_angstrom": 2.325, "share_of_its_oxygens_on_Si": 0.65, "share_of_its_oxygens_on_Hf": 0.45}}, "Si_O_Si_bridges": 39, "oxygens_on_one_Si": 18, "O_O_bonds": 0}, "structure_from_the_learned_potentials": {"cell_angstrom": [10.5, 10.5, 29.0], "elements": "Si O O Si O O Si O O O O O O O O O O O Si Si O Si O O O O Si Si O O Si O O Si Si O Si O Si Si O O O O Si Si O O O O O O O Si Si O O O Si Si Si O O Si O O O Si O O O Si O Hf Hf O Hf O O O Hf O O Hf O O O O O O Hf Hf Hf O O O O Hf O Hf Hf O O Hf Hf O O Hf O Hf Hf O Hf O Hf O Hf O O O O O Hf O O Hf O O O Hf O O O O O O O O O O O Hf O Hf Ca Sm Sm O O O O O O O Ca Ca O Ca O Sm Sm O", "tags": "110110010111001001101111011001000100010100000111100100100011011010001010111222122112212221121211222211121221122221121111221122121121211221221112111111111111111111", "positions_angstrom": [[2.543, 1.493, 12.039], [3.711, 6.484, 9.95], [6.627, 9.704, 5.456], [9.466, 0.271, 10.605], [7.68, 4.784, 13.026], [6.718, 4.893, 7.65], [4.509, 2.993, 8.364], [5.897, 2.856, 9.228], [7.6, 8.615, 7.748], [7.489, 1.631, 14.717], [5.262, 4.903, 11.828], [8.053, 10.115, 9.963], [5.556, 5.339, 5.313], [1.045, 4.351, 5.974], [1.201, 7.373, 10.112], [8.348, 3.036, 8.314], [1.243, 9.675, 5.587], [7.369, 4.737, 10.261], [1.393, 2.262, 14.935], [0.204, 8.68, 6.364], [2.854, 5.487, 12.313], [6.161, 8.18, 11.825], [2.481, 10.463, 12.351], [1.979, 2.386, 13.332], [4.457, 6.346, 7.433], [4.3, 10.01, 9.972], [4.102, 6.034, 11.477], [7.862, 9.688, 6.533], [9.864, 2.401, 6.277], [10.399, 3.715, 10.871], [4.021, 10.445, 8.473], [7.293, 3.114, 5.865], [2.915, 6.08, 5.34], [0.532, 2.632, 9.873], [3.371, 5.82, 8.496], [4.822, 3.277, 6.784], [7.117, 3.914, 8.894], [0.101, 9.601, 10.519], [1.555, 5.878, 6.23], [6.801, 4.301, 11.735], [3.652, 4.265, 8.913], [3.831, 10.454, 5.353], [1.917, 5.953, 7.811], [3.85, 1.557, 8.562], [6.113, 4.17, 6.312], [7.782, 0.288, 15.694], [4.64, 7.491, 12.016], [4.09, 2.118, 12.07], [6.035, 9.692, 12.269], [1.891, 1.73, 6.206], [5.171, 9.845, 7.491], [1.846, 1.992, 10.648], [8.015, 0.734, 7.022], [0.844, 2.901, 6.71], [8.212, 6.345, 13.598], [9.223, 9.119, 5.855], [2.683, 10.059, 7.638], [0.941, 3.118, 8.324], [0.106, 8.328, 9.487], [7.796, 8.586, 9.36], [2.395, 0.167, 6.151], [10.382, 2.705, 14.731], [10.292, 5.647, 17.894], [8.362, 2.306, 6.843], [9.114, 7.666, 9.593], [4.749, 7.971, 5.434], [0.517, 7.113, 5.972], [4.431, 6.442, 5.819], [6.598, 7.966, 10.26], [0.293, 8.938, 7.971], [9.993, 1.406, 9.591], [5.069, 9.499, 5.892], [10.37, 7.37, 20.054], [6.068, 2.076, 19.582], [8.873, 0.199, 18.401], [3.709, 9.086, 21.867], [4.826, 7.338, 22.156], [6.191, 0.335, 23.628], [2.445, 5.451, 17.99], [3.707, 5.592, 21.868], [4.824, 0.337, 22.154], [7.857, 6.543, 15.155], [8.072, 3.89, 16.574], [7.49, 9.081, 23.257], [3.709, 2.089, 21.866], [2.447, 2.69, 18.352], [8.959, 5.584, 21.868], [6.235, 2.081, 21.67], [8.634, 0.331, 23.679], [7.414, 0.506, 19.721], [9.035, 4.106, 18.302], [2.241, 9.085, 23.261], [1.048, 5.828, 19.48], [3.385, 3.839, 23.68], [2.41, 7.417, 19.576], [4.983, 3.782, 20.096], [8.634, 3.83, 23.678], [4.824, 3.84, 22.154], [8.639, 7.333, 23.685], [7.486, 2.08, 23.254], [0.727, 9.539, 16.249], [10.494, 7.954, 15.607], [9.871, 2.094, 18.219], [2.238, 2.087, 23.256], [3.672, 7.302, 17.734], [0.942, 3.838, 23.63], [8.96, 9.081, 21.867], [1.201, 9.032, 19.54], [2.122, 0.311, 19.509], [10.078, 7.333, 22.159], [10.074, 3.832, 22.155], [0.989, 9.076, 21.677], [7.489, 5.582, 23.257], [10.176, 0.287, 20.053], [6.185, 9.176, 19.458], [3.39, 7.34, 23.687], [0.958, 1.979, 19.516], [5.409, 7.296, 19.985], [2.439, 3.418, 15.54], [4.927, 0.352, 19.945], [6.237, 9.079, 21.673], [6.197, 7.333, 23.63], [3.545, 3.955, 17.275], [4.929, 8.935, 17.93], [6.192, 3.836, 23.628], [2.238, 5.588, 23.26], [10.316, 9.215, 18.04], [0.985, 2.081, 21.672], [3.903, 7.075, 15.866], [6.563, 2.808, 16.198], [6.236, 5.583, 21.672], [1.683, 0.818, 15.6], [0.987, 5.581, 21.674], [0.061, 3.936, 19.955], [6.993, 9.511, 15.286], [3.384, 0.339, 23.678], [8.958, 2.08, 21.864], [7.835, 5.881, 18.546], [0.947, 7.332, 23.635], [0.943, 0.337, 23.629], [7.782, 8.872, 18.296], [6.169, 5.429, 19.486], [4.969, 5.449, 17.887], [10.074, 0.332, 22.155], [3.621, 0.379, 17.912], [8.915, 2.572, 13.219], [3.721, 3.811, 13.637], [2.266, 8.966, 17.471], [9.654, 6.433, 13.004], [6.886, 2.708, 11.898], [9.183, 0.823, 12.064], [7.046, 7.296, 12.849], [5.125, 2.472, 17.695], [9.333, 0.068, 16.157], [2.725, 8.81, 11.087], [5.826, 7.752, 15.067], [5.059, 3.77, 15.308], [0.552, 5.721, 11.561], [7.467, 3.523, 19.428], [5.72, 0.947, 11.18], [8.949, 7.28, 17.064], [7.236, 1.015, 17.116]]}, "structure_after_r2SCAN": {"cell_angstrom": [10.5, 10.5, 29.0], "elements": "Si O O Si O O Si O O O O O O O O O O O Si Si O Si O O O O Si Si O O Si O O Si Si O Si O Si Si O O O O Si Si O O O O O O O Si Si O O O Si Si Si O O Si O O O Si O O O Si O Hf Hf O Hf O O O Hf O O Hf O O O O O O Hf Hf Hf O O O O Hf O Hf Hf O O Hf Hf O O Hf O Hf Hf O Hf O Hf O Hf O O O O O Hf O O Hf O O O Hf O O O O O O O O O O O Hf O Hf Ca Sm Sm O O O O O O O Ca Ca O Ca O Sm Sm O", "tags": "110110010111001001101111011001000100010100000111100100100011011010001010111222122112212221121211222211121221122221121111221122121121211221221112111111111111111111", "positions_angstrom": [[2.498, 1.692, 12.073], [3.752, 6.567, 9.878], [6.627, 9.704, 5.456], [9.532, 0.222, 10.568], [7.341, 4.64, 13.056], [6.718, 4.893, 7.65], [4.509, 2.993, 8.364], [5.889, 2.862, 9.215], [7.6, 8.615, 7.748], [7.459, 1.31, 14.276], [5.138, 4.873, 11.666], [8.153, 10.026, 9.97], [5.556, 5.339, 5.313], [1.045, 4.351, 5.974], [1.25, 7.359, 10.062], [8.348, 3.036, 8.314], [1.243, 9.675, 5.587], [7.359, 4.753, 10.256], [1.246, 1.994, 14.889], [0.204, 8.68, 6.364], [2.722, 5.701, 12.162], [6.241, 8.097, 11.735], [2.766, 10.628, 12.307], [1.615, 2.45, 13.27], [4.457, 6.346, 7.433], [4.233, 9.95, 9.95], [4.07, 6.079, 11.403], [7.862, 9.688, 6.533], [9.864, 2.401, 6.277], [10.287, 3.579, 10.829], [4.021, 10.445, 8.473], [7.293, 3.114, 5.865], [2.915, 6.08, 5.34], [0.503, 2.552, 9.823], [3.371, 5.82, 8.496], [4.822, 3.277, 6.784], [7.117, 3.914, 8.894], [0.173, 9.538, 10.543], [1.555, 5.878, 6.23], [6.639, 4.214, 11.648], [3.652, 4.265, 8.913], [3.831, 10.454, 5.353], [1.917, 5.953, 7.811], [3.85, 1.557, 8.562], [6.113, 4.17, 6.312], [7.696, -0.079, 15.186], [4.711, 7.465, 12.021], [3.933, 2.486, 12.222], [6.174, 9.609, 12.169], [1.891, 1.73, 6.206], [5.171, 9.845, 7.491], [1.843, 2.02, 10.607], [8.015, 0.734, 7.022], [0.844, 2.901, 6.71], [8.153, 6.068, 13.445], [9.223, 9.119, 5.855], [2.683, 10.059, 7.638], [0.941, 3.118, 8.324], [0.136, 8.303, 9.468], [7.832, 8.541, 9.344], [2.395, 0.167, 6.151], [10.216, 2.416, 14.933], [10.392, 4.929, 17.387], [8.362, 2.306, 6.843], [9.156, 7.606, 9.58], [4.749, 7.971, 5.434], [0.517, 7.113, 5.972], [4.431, 6.442, 5.819], [6.585, 7.913, 10.143], [0.293, 8.938, 7.971], [10.057, 1.279, 9.458], [5.069, 9.499, 5.892], [10.285, 6.767, 19.506], [6.065, 1.444, 19.112], [8.791, -0.351, 17.897], [3.646, 8.467, 21.39], [4.763, 6.718, 21.678], [6.128, -0.284, 23.151], [2.504, 4.812, 17.775], [3.644, 4.972, 21.39], [4.761, -0.283, 21.676], [7.814, 6.37, 14.989], [7.926, 3.569, 16.09], [7.426, 8.461, 22.779], [3.646, 1.47, 21.388], [2.484, 1.995, 18.077], [8.896, 4.964, 21.39], [6.172, 1.462, 21.192], [8.57, -0.289, 23.201], [7.373, -0.146, 19.258], [9.037, 3.472, 17.746], [2.178, 8.466, 22.783], [0.989, 5.198, 19.061], [3.322, 3.219, 23.202], [2.334, 6.873, 19.057], [4.935, 3.183, 19.569], [8.57, 3.21, 23.2], [4.76, 3.22, 21.676], [8.575, 6.713, 23.207], [7.423, 1.461, 22.777], [0.67, 9.103, 15.732], [10.637, 7.449, 15.1], [9.865, 1.469, 17.738], [2.175, 1.468, 22.778], [3.467, 6.633, 17.216], [0.879, 3.218, 23.152], [8.897, 8.461, 21.39], [1.103, 8.454, 19.066], [2.082, -0.337, 19.093], [10.014, 6.713, 21.682], [10.01, 3.213, 21.677], [0.926, 8.456, 21.199], [7.426, 4.962, 22.779], [10.111, -0.339, 19.572], [6.104, 8.544, 18.99], [3.327, 6.72, 23.209], [0.91, 1.354, 19.084], [5.429, 6.691, 19.576], [2.29, 3.073, 15.593], [4.88, -0.298, 19.437], [6.174, 8.459, 21.195], [6.134, 6.713, 23.152], [3.663, 3.326, 17.128], [4.851, 8.173, 17.412], [6.129, 3.216, 23.15], [2.175, 4.968, 22.782], [10.271, 8.716, 17.508], [0.922, 1.461, 21.194], [3.708, 6.131, 15.308], [6.494, 2.376, 15.756], [6.173, 4.963, 21.194], [1.621, 0.472, 15.289], [0.923, 4.962, 21.196], [-0.013, 3.305, 19.5], [6.659, 9.296, 14.9], [3.321, -0.281, 23.201], [8.895, 1.46, 21.386], [7.97, 5.273, 18.275], [0.884, 6.712, 23.157], [0.88, -0.282, 23.152], [7.671, 8.296, 17.747], [6.223, 4.834, 19.059], [5.024, 5.0, 17.478], [10.011, -0.288, 21.677], [3.542, -0.181, 17.469], [9.102, 2.737, 13.055], [3.354, 4.248, 13.913], [2.221, 8.405, 16.894], [9.627, 5.724, 12.952], [6.887, 2.642, 11.713], [9.39, 0.848, 12.009], [7.273, 7.197, 12.584], [5.119, 1.78, 17.269], [9.211, -0.53, 15.565], [2.694, 8.82, 11.163], [5.849, 7.409, 15.292], [4.912, 3.404, 15.215], [0.516, 5.617, 11.302], [7.444, 2.864, 18.865], [5.427, 0.964, 11.387], [9.112, 6.743, 16.772], [7.31, 0.632, 16.681]]}, "notes_on_the_results": {"known_limit": "Where our DFT code holds a lanthanide's 4f shell in the core, it uses pslibrary's PAW files with an added f projector. That projector was set by agreement with VASP, so a repeat in VASP isn't wholly independent. "}, "run_times": ["melt and quench of 2 cells with the learned potential PET-MAD, 64 runs (162 atoms): 2,143 to 5,808 s each on 4 vCPUs (AMD EPYC, Intel Xeon).", "r²SCAN relaxation in our DFT code, 128 runs (162 atoms): 126 to 911 s each on 16 vCPUs (AMD EPYC, Intel Xeon).", "HSE06 single point in our DFT code, 4 runs (162 atoms): 661 to 1,191 s each on 16 vCPUs (AMD EPYC, Intel Xeon)."]}